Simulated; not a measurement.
{"formula": "Rh3B", "space_group": "Imm2", "property": "orbital make-up of the electronic states", "method": {"name": "r²SCAN, with Löwdin's projections of the states", "program": "our DFT code", "known_error": "In our tests on 61 crystals, our DFT code and VASP agreed within 0.05 eV on a centre and 1 point on a share nine times in ten, but another choice of orbitals often changes a share by 10 to 60% of itself, and typically moves a centre by 0.1 eV, or by 0.3 for an early metal's d and 0.7 for a metal's p."}, "notes": ["Our DFT code projects the states on free atoms' orbitals, made orthogonal by Löwdin's method, and our own script averages over energy, so counts and shares are approximate.", "A shell's centre is the mean energy of the middle 80% of its filled states, over all its element's atoms, and its marks are the means around their 10% and 90% points. Its count includes its share of the bonds, so a formally empty shell has one too.", "Energies are from the Fermi level, and states are counted down to −12 eV, or −17 for B 2p. A shell may have gaps between its marks, so its centre is a mean and needn't be a level. Weight in a distant band can pull a mark far out, and the centre too.", "Densities of states are of both spins, and are converged to about 5%, except beside narrow peaks and in dips. Those at the Fermi level are averaged over about 0.1 eV, so beside a steep edge they take in its tail.", "The rest of the states lies in shells that aren't named, such as most elements' outer s, or in no orbital, as between the atoms. Most metals' empty p shells aren't projected on, so their neighbours' counts and shares take in part of that weight."], "caution": "The crystal's structure or ground state is in some doubt; see the notes after the results.", "structure": {"cell": {"a": 2.773, "b": 7.572, "c": 4.638}, "sites": [["Rh", "2a", 0, 0, 0], ["Rh", "4d", 0, 0.1865, 0.4869], ["B", "2b", 0, 0.5, 0.1591]], "relaxed_in": "r²SCAN", "starting_structure": "a calculated one from the Alexandria database"}, "values": {"filled_shells": {"Rh 4d": {"electrons_per_atom": 8.2, "centre_eV": -3.0, "lower_mark_eV": -5.7, "upper_mark_eV": -0.6}, "B 2p": {"electrons_per_atom": 2.3, "centre_eV": -4.91, "lower_mark_eV": -6.6, "upper_mark_eV": -1.9}}, "states_at_the_fermi_level_per_eV_per_atom": 1.08, "mean_states_per_eV_per_atom_in_ranges_from_the_fermi_level": {"−1.5 to 0 eV": 1.02, "−0.3 to 0 eV": 1.11, "0 to 0.3 eV": 1.05, "0 to 1.5 eV": 0.58}, "shares_at_the_fermi_level_percent": {"Rh 4d": 94, "B 2p": 2, "the rest": 4}, "states_at_the_fermi_level_per_eV_per_atom_of_its_element": {"Rh 4d": 1.35, "B 2p": 0.097}}, "ground_state": {"method": "r²SCAN", "program": "our DFT code", "energy_above_hull_meV_per_atom": 62, "magnetic_order": "ferromagnetic", "kind_of_order_is_decided_in_this_method": false}, "notes_on_the_results": {"notes": ["Within 1.5 eV of the Fermi level the density of states, per eV and atom and averaged over about 0.1 eV, is highest (1.24) at −0.30 eV. Within 1.5 eV of the Fermi level it is lowest (0.30) at the upper end of that range.", "The remaining notes are on the crystal's structure and ground state.", "Another structure of this formula, one built by analogy with a form of Co₃B, in space group Pnma, lies 27 meV per atom below the crystal.", "The magnetic order is undecided, since the lowest states are too close to rank with confidence. DFT often gives a metal weak moments that the real one lacks, so this one's may not be real."]}, "run_times": {"this_property": ["Our DFT code, r²SCAN single point with density of states (4 atoms, 14×14×14 k-mesh, 25×25×25 k-mesh for the density of states, spin-polarised): 5.7 min on 16 vCPUs (Intel Xeon)."]}}